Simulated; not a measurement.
{"formula": "Sr5Ga6O14", "space_group": "P2_1/c", "property": "point defect", "of": {"defect": "interstitial O"}, "method": {"name": "r²SCAN supercell at one k-point, searched from several starting structures in PBEsol, relaxed in VASP, given its energies by single points in our DFT code, corrected for its size, and set against HSE06's band edges", "program": "VASP 6.6.1 for the supercells' structures, with our DFT code for their energies, our DFT code for the band edges and the permittivity, and pydefect 0.10.1 for the correction", "known_error": "This sort of defect wasn't checked systematically, but donors' levels deeper than 0.1 eV were 0.4 eV from measured ones on average, and anion vacancies' 0.6 eV; formation energies were 0.5 eV off for Schottky and Frenkel pairs, nearly all in halides, and a like calculation of neutral oxygen vacancies was 0.8 eV off. All those tests but the oxygen vacancies' had VASP's energies for the supercells, and not our DFT code's. The cells weren't relaxed again in our DFT code, which would usually change the energies only slightly. A capture's relaxation and emission peak are more sensitive to that."}, "notes": ["Charges from +2 to −2 were calculated, in a supercell of 100 atoms whose images lie 11.6 Å apart. There, at one mean-value k-point, away from Γ, VASP relaxed 16 defect structures with PBEsol, and then, with r²SCAN, the best at each charge that the defect held. A relaxation stops, often at its first step in the second functional, once it is predicted to gain under 4 meV more in the first or 8 meV in the second, and that gain is counted. One that runs out of steps may have up to 50 meV left. The size correction (after Kumagai and Oba) uses a static permittivity of 8.2 to 12.2 by axis.", "The remaining notes are on the crystal's structure and ground state.", "The measured crystal that matches it was made under high pressure, and may be only metastable at normal pressure.", "The gap in r²SCAN is typically 20 to 30% too narrow, by our tests."], "values": {"host_band_gap_eV": 4.76, "stable_charges": [1, 0, -2], "transition_levels": [{"charges": "+1/0", "above_valence_band_eV": 1.0, "below_conduction_band_eV": 3.76}, {"charges": "0/-2", "above_valence_band_eV": 2.71, "below_conduction_band_eV": 2.05}], "formation_energy_with_fermi_level_at_valence_band_top_eV": {"+2": 1.15, "+1": 1.0, "0": 2.0, "-1": 5.01, "-2": 7.43}, "formation_energy_with_fermi_level_in_mid_gap_eV": 2.0, "growth_for_these_energies": {"favours_the_defect": "most", "chemical_potentials_from_elements_at_0_K_eV": {"O": -1.1}, "in_equilibrium_with": ["O₂ gas at 1000 K and 1 bar"]}, "opposite_growth": {"chemical_potentials_from_elements_at_0_K_eV": {"O": -3.77}, "in_equilibrium_with": ["solid Sr₂Ga₂O₅ from the Materials Project", "solid SrGa₄ from the Materials Project"], "adds_to_formation_energy_eV": 2.68}, "unpaired_electrons": {"+1": 1, "0": 0, "-2": 0}, "capture_of_a_carrier": {"charge_before": -2, "captures": "hole", "zero_phonon_line_eV": 2.41, "relaxation_energy_eV": null, "mean_phonon_energy_meV": null, "huang_rhys_factor": null, "classical_barrier_to_nonradiative_capture_eV": null, "emission_peak_if_radiative_eV": null, "emission_width_at_300_K_eV": null}}, "structure": {"cell": {"a": 8.156, "b": 8.191, "c": 10.894, "beta": 92.33}, "sites": [["Sr", "2a", 0, 0, 0], ["Sr", "4e", 0.1593, 0.09, 0.469], ["Sr", "4e", 0.4083, 0.7477, 0.0026], ["Ga", "4e", 0.1043, 0.7287, 0.7394], ["Ga", "4e", 0.2688, 0.0862, 0.753], ["Ga", "4e", 0.3867, 0.0598, 0.2122], ["O", "4e", 0.1015, 0.1816, 0.8377], ["O", "4e", 0.1058, 0.7208, 0.9056], ["O", "4e", 0.1633, 0.5774, 0.1618], ["O", "4e", 0.228, 0.5819, 0.6515], ["O", "4e", 0.3369, 0.2381, 0.6387], ["O", "4e", 0.4133, 0.0586, 0.3771], ["O", "4e", 0.4243, 0.0104, 0.8654]], "relaxed_in": "r²SCAN", "starting_structure": "a measured one from the Crystallography Open Database"}, "ground_state": {"method": "r²SCAN", "program": "our DFT code", "energy_above_hull_meV_per_atom": 4, "magnetic_order": "none"}, "notes_on_the_results": {"notes": ["Aligned by the mean electrostatic potential, HSE06's valence-band top lies 0.77 eV below r²SCAN's, and its conduction-band bottom 0.31 eV above r²SCAN's, whose gap is 3.68 eV with the supercell's settings. Unless it is said below, a deep level stays put while those edges move, so its depth changes by that edge's shift.", "The formation energies and levels are from single points in our DFT code with r²SCAN, at the same k-point, on the structures that VASP relaxed: the perfect cell's and the defect's at charges of +2, +1, 0, −1 and −2. The elements' energies are our DFT code's too, as the chemical potentials are. The structures, the spins, the orbitals that decide which states count and the relaxation that follows a capture are VASP's. So are r²SCAN's own gap and band edges above, and the energy by which the perfect crystal traps a carrier, which therefore compares only roughly with the energies here.", "The level (0/−2) takes more than one electron at once (negative U), and there the charge −1 lies 0.30 eV higher.", "At a charge of −2, it has 2 Ga at 1.96 Å and 2 Sr at 2.38 to 2.46 Å, and one O atom has moved 1.2 Å away from it. At a charge of 0, it has 1 O at 1.54 Å. At a charge of +1, with one unpaired electron and 79% of the atoms' spin on two O, it has 1 O at 1.39 Å.", "At a charge of +2 it or the atoms near it can rearrange, but the best such structure that was found misses being stable by 0.15 eV where it comes nearest: it has 1 O at 1.40 Å, and one O atom has moved 0.8 Å away from it.", "These energies put the crystal 4 meV per atom above its competing phases of other formulas, which is within the functional's error, so it is taken as level with them, which narrows the chemical potentials' range or fixes them. From its element at 0 K, whatever else that would form, it costs 1.10 eV less.", "At a charge of −2 the defect can capture a hole from the valence-band top, which frees 2.41 eV. The energy that the atoms then give to phonons is uncertain, since before they move the captured carrier may lie partly in a band, so it isn't given, and nor is what follows from it. Any error in HSE06's gap passes into these energies. This capture is at the level (−1/−2), 2.41 eV above the valence-band top and 2.35 eV below the conduction-band bottom. That isn't among the levels above, since the state at a charge of −1 misses being stable by 0.30 eV where it comes nearest. In that state, with one unpaired electron and 85% of the atoms' spin on two O, it has 2 Ga at 1.98 to 2.16 Å, 1 O at 2.27 Å and 2 Sr at 2.41 Å, and one O atom has moved 1.1 Å away from it. The hole is taken from its band's edge, though by this method it first traps itself in this crystal, by 0.95 eV, which would lower the zero-phonon line by as much.", "O₂ is taken as no richer than at 1000 K and 1 bar, and all else is at 0 K. With the Fermi level less than 1.05 eV below the conduction-band bottom its energy is below zero, so it would form until it had pushed the Fermi level back.", "By this method, the last hole at a charge of +1 is bound hardly more deeply, if at all, than one that traps itself in the perfect crystal, which gains 0.95 eV with its self-interaction avoided. So it may belong or pass to the host, and that charge may not be stable. Each charge's spin was chosen in PBEsol, at a k-point that splits degenerate levels, so a higher one may be the true one. Only its likeliest places were calculated, so a lower one may have been missed. Only the nearest neighbours are listed, so longer bonds may be left out. HSE06 often makes so wide a gap too narrow, by a few tenths of an eV or, in the widest, by over 2 eV, so levels may lie further from one edge or both than is given, and one just inside the true gap may be missed. The edges' error also passes into the formation energies of charged states, and of those with a shallow or localised carrier."]}, "run_times": {"this_property": ["Our DFT code, r²SCAN single point (50 atoms, 18 k-points): 12 s on 16 vCPUs (AMD EPYC).", "Our DFT code, r²SCAN single point, 6 runs (1 k-point): from 76 s (101 atoms) to 2.7 min (101 atoms, spin-polarised, charged cell) on 4 vCPUs (Intel Xeon), summing to 11 min.", "Our DFT code, HSE06 single point with band energies (50 atoms, 8 k-points, bands at 1 k-point): 2.8 min on 32 vCPUs (AMD EPYC).", "Our DFT code, r²SCAN single point with band energies (50 atoms, 36 k-points, bands at 4 k-points): 19 s on 16 vCPUs (AMD EPYC).", "Our DFT code, r²SCAN DFPT Γ-point phonons, permittivity and Born charges with their ground state (50 atoms, 18 k-points, further k-points of its own for the field's response): 5.1 min on 16 vCPUs (AMD EPYC).", "pydefect, finite-size charge corrections, 17 runs: 2 to 4 s each on 4 vCPUs, summing to 38 s.", "Its runs, timed or not, include those on the perfect crystal, and any on an element, but not those behind its hull of competing phases."]}}